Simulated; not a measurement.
{"formula": "NaGaGe2O6", "space_group": "C2/c", "property": "lattice thermal conductivity", "of": {"temperature_K": 300}, "method": {"name": "the phonons' Boltzmann equation with three-phonon, four-phonon and isotope scattering, and wave-like tunnelling between branches, on forces from r²SCAN", "program": "The DFT code, phono3py 4.13 and FourPhonon 1.3, with our own scripts for the force constants", "known_error": "In our test of r²SCAN near 300 K on 44 crystals that are bonded in three dimensions, it lay typically 13% above single crystals' measured values and 50% above polycrystals', and one in ten was off by a factor of 2."}, "notes": ["The conductivity is a mean over directions, for the perfect lattice as it is at 0 K, whether or not that survives to this temperature.", "The force constants were fitted to the forces in 70 randomly displaced supercells, with Born charges found by perturbation theory with r²SCAN.", "The strongest bonds set the cubic forces' share, which says little of a loosely held atom.", "The carriers' medians are weighted by the heat that each mode carries, and that of the free path needn't be the product of the other two. These medians follow whichever modes still carry the heat, so more scattering can raise them.", "Branches are counted from the lowest at each wavevector.", "The phonons' mesh has 350 wavevectors, and a listed mode's share of the heat is that of all its equivalent wavevectors together. The modes nearest Γ also stand for the longer waves that the mesh misses, so their shares, and those of the lowest frequencies, depend on the mesh.", "Tunnelling between branches is in the conductivity, and is left out of the shares of the heat and of the medians.", "An element's sites are numbered in the order in which the structure lists them.", "Wavevectors q are in the reciprocal axes of the conventional cell.", "The remaining notes are on the crystal's structure and ground state.", "The gap in r²SCAN is typically 20 to 30% too narrow, by our tests."], "values": {"conductivity_W_per_m_K": 3.7, "conductivity_by_axis_W_per_m_K": {"a": 3.0, "b": 3.4, "c": 4.5}, "principal_conductivities_W_per_m_K": [3.0, 3.4, 4.6], "isotopically_pure_conductivity_W_per_m_K": 3.7, "conductivity_in_100_nm_grains_W_per_m_K": 2.9, "conductivity_by_axis_within_one_100_nm_grain_W_per_m_K": {"a": 2.3, "b": 2.6, "c": 3.8}, "frequency_below_which_heat_is_carried_in_100_nm_grains_cm-1": {"50%": 78, "90%": 247}, "percent_of_heat_by_the_lowest_three_branches_in_100_nm_grains": 62, "lattice_thermal_diffusivity_mm2_per_s": 1.4, "isochoric_heat_capacity_MJ_per_m3_K": 2.69, "heat_carriers": {"median_free_path_nm": 19, "median_speed_km_per_s": 3.2, "median_lifetime_ps": 5.3, "percent_of_heat_capacity_that_carries_half_the_heat": 0.81}, "frequency_below_which_heat_is_carried_cm-1": {"50%": 66, "90%": 206}, "percent_of_heat_by_frequency_cm-1": {"0 to 50": 35, "50 to 100": 35, "100 to 150": 13, "150 to 200": 7, "200 to 250": 3, "250 to 300": 2, "300 to 350": 1, "over 350": 4}, "percent_of_heat_by_branch": {"1": 18, "2": 32, "3": 21, "4": 3, "5": 2, "6": 2, "7 to 60": 22}, "modes_that_carry_the_most_heat": [{"branch": 2, "at": "q = (1/5, 1/5, 0)", "equivalent_wavevectors": 4, "frequency_cm-1": 37, "speed_km_per_s": 3.4, "lifetime_ps": 34, "percent_of_heat": 3.9}, {"branch": 3, "at": "q = (1/5, 0, 0)", "equivalent_wavevectors": 2, "frequency_cm-1": 47, "speed_km_per_s": 6.4, "lifetime_ps": 18, "percent_of_heat": 3.9}, {"branch": 3, "at": "q = (0, 1/5, 0)", "equivalent_wavevectors": 2, "frequency_cm-1": 45, "speed_km_per_s": 5.8, "lifetime_ps": 17, "percent_of_heat": 3.4}, {"branch": 2, "at": "q = (0, 0, 1/7)", "equivalent_wavevectors": 2, "frequency_cm-1": 33, "speed_km_per_s": 3.6, "lifetime_ps": 33, "percent_of_heat": 3.0}, {"branch": 2, "at": "q = (1/5, 0, −1/7)", "equivalent_wavevectors": 2, "frequency_cm-1": 35, "speed_km_per_s": 3.9, "lifetime_ps": 28, "percent_of_heat": 2.8}, {"branch": 2, "at": "q = (0, 1/5, 0)", "equivalent_wavevectors": 2, "frequency_cm-1": 30, "speed_km_per_s": 3.8, "lifetime_ps": 32, "percent_of_heat": 2.8}, {"branch": 2, "at": "q = (1/5, 1/5, −1/7)", "equivalent_wavevectors": 4, "frequency_cm-1": 46, "speed_km_per_s": 3.8, "lifetime_ps": 13, "percent_of_heat": 2.0}, {"branch": 3, "at": "q = (1/5, 1/5, 0)", "equivalent_wavevectors": 4, "frequency_cm-1": 63, "speed_km_per_s": 5.5, "lifetime_ps": 6.4, "percent_of_heat": 1.9}], "heat_capacity_weighted_anharmonic_linewidth_percent_of_frequency": 2.9, "cubic_forces_at_classical_thermal_displacements_percent_of_harmonic": 15, "four_phonon_percent_of_heat_carrying_phonons_scattering": 15, "tunnelling_percent_of_conductivity": 15}, "structure": {"cell": {"a": 9.92, "b": 8.81, "c": 5.465, "beta": 107.34}, "sites": [["Na", "4e", 0, 0.1959, 0.25], ["Ga", "4e", 0, 0.593, 0.25], ["Ge", "8f", 0.2116, 0.0962, 0.7734], ["O", "8f", 0.1034, 0.4188, 0.1269], ["O", "8f", 0.1374, 0.0132, 0.9946], ["O", "8f", 0.142, 0.2749, 0.692]], "relaxed_in": "r²SCAN", "starting_structure": "a measured one from the Crystallography Open Database"}, "ground_state": {"method": "r²SCAN", "program": "dft", "energy_above_hull_meV_per_atom": 0, "magnetic_order": "none"}, "notes_on_the_results": {"notes": ["The direction of the lowest principal value lies 1° from a.", "The conductivity would be 17% higher without four-phonon scattering, and 1% lower in the relaxation-time approximation.", "Our own correction for the longest sound waves, which phono3py's mesh samples poorly, gives 13% of the conductivity.", "The grains' walls are taken to scatter every phonon. The conductivity in grains includes 0.56 W/(m K) of tunnelling, which was calculated again with the walls' scattering added to the modes' widths. The values by axis within one grain include tunnelling.", "Tunnelling isn't calculated again for the mean values without four-phonon scattering and with one isotope of each element, but is held at 0.56 W/(m K).", "By the fitted force constants, the lowest optical mode at Γ is 92 cm⁻¹, with 69% of its kinetic energy on O (60% on O2) and 29% on Ge; and the lowest mode of the waves that double the cell, at the zone-boundary point q = (1, 0, 0), is 54 cm⁻¹, with 57% of its kinetic energy on O (41% on O2), 19% on Ge and 16% on Ga. A mode can be low because its atoms are heavy, so these shares needn't show which atom is held most loosely.", "A separate calculation of its harmonic spectrum, by frozen waves, found no imaginary mode at its own wavevectors."]}, "run_times": {"this_property": ["Drawing of randomly displaced supercells: 3 s on 4 vCPUs (AMD EPYC).", "r²SCAN single point, 68 runs: from 5 s (80 atoms, 4 k-points) to 24 s (100 atoms, 2×2×2 k-mesh) on 16 vCPUs (AMD EPYC), summing to 14 min.", "r²SCAN single point, 6 runs: from 19 s (60 atoms, 6 k-points) to 26 s (100 atoms, 2 k-points) on 4 vCPUs (AMD EPYC), summing to 2.3 min.", "r²SCAN DFPT permittivity and Born charges with their ground state (20 atoms, 45 k-points, further k-points of its own for the field's response): 20 s on 16 vCPUs (Intel Xeon).", "phono3py and FourPhonon, phonon Boltzmann transport with three-phonon scattering and randomly sampled four-phonon processes, after a fit of force constants to given forces (20 atoms, 350 three-phonon q-points): 4.7 min on 16 vCPUs (AMD EPYC).", "Together these used 5.1 vCPU-hours."]}}